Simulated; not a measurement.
{"formula": "LaYZn2As2O2", "space_group": "P4mm", "property": "point defect", "of": {"defect": "Y vacancy"}, "method": {"name": "r²SCAN supercell at one k-point, searched from several starting structures in PBEsol, corrected for its size, and set against HSE06's band edges", "program": "VASP 6.6.1, with our DFT code for the band edges and the permittivity, and pydefect 0.10.1 for the correction"}, "notes": ["Charges from +1 to −3 were calculated, in a supercell of 64 atoms whose images lie 11.4 Å apart. There, at one mean-value k-point, away from Γ, VASP relaxed 18 defect structures with PBEsol, and then, with r²SCAN, the best at each charge that the defect held. A relaxation stops, often at its first step in the second functional, once it is predicted to gain under 4 meV more in the first or 8 meV in the second, and that gain is counted. One that runs out of steps may have up to 50 meV left. The size correction (after Kumagai and Oba) uses a static permittivity of 19 to 28 by axis.", "O₂ is taken as no richer than at 1000 K and 1 bar, and all else is at 0 K.", "The remaining notes are on the crystal's structure and ground state.", "The gap in r²SCAN is typically 20 to 30% too narrow, by our tests."], "caution": "Some of these results are doubtful; see the notes after them.", "values": {"host_band_gap_eV": 1.57, "stable_charges": [0, -1, -2, -3], "transition_levels": [{"charges": "0/-1", "above_valence_band_eV": 0.01, "below_conduction_band_eV": 1.56, "kind": "shallow acceptor"}, {"charges": "-1/-2", "above_valence_band_eV": 0.06, "below_conduction_band_eV": 1.51, "kind": "shallow acceptor"}, {"charges": "-2/-3", "above_valence_band_eV": 0.13, "below_conduction_band_eV": 1.44, "kind": "shallow acceptor"}], "formation_energy_with_fermi_level_at_valence_band_top_eV": {"0": 4.74, "-1": 4.75, "-2": 4.81, "-3": 4.94}, "formation_energy_with_fermi_level_in_mid_gap_eV": 2.58, "growth_for_these_energies": {"favours_the_defect": "most", "chemical_potentials_from_elements_at_0_K_eV": {"Y": -3.75}, "in_equilibrium_with": ["the phases into which the crystal would decompose, in its place", "solid YZnAsO from the Materials Project", "solid Zn₃As₂ from the Materials Project", "solid ZnAs₂ from the Materials Project", "solid Y₂O₃ from the Materials Project"]}, "opposite_growth": {"chemical_potentials_from_elements_at_0_K_eV": {"Y": -2.95}, "in_equilibrium_with": ["the phases into which the crystal would decompose, in its place", "solid LaZnAsO from the Materials Project", "solid YZnAsO from the Materials Project", "solid Y₂O₃ from the Materials Project", "solid YAs from the Materials Project", "solid LaZn₁₃ from the Materials Project"], "adds_to_formation_energy_eV": 0.8}}, "structure": {"cell": {"a": 4.014, "c": 9.005}, "sites": [["La", "1a", 0, 0, 0], ["Y", "1b", 0.5, 0.5, 0.2555], ["Zn", "2c", 0.5, 0, 0.6294], ["As", "1a", 0, 0, 0.456], ["As", "1b", 0.5, 0.5, 0.8042], ["O", "2c", 0.5, 0, 0.1415]], "relaxed_in": "r²SCAN", "starting_structure": "a calculated one from the Open Quantum Materials Database"}, "ground_state": {"method": "r²SCAN", "program": "our DFT code", "energy_above_hull_meV_per_atom": 10, "magnetic_order": "none"}, "notes_on_the_results": {"notes": ["Aligned by the mean electrostatic potential, HSE06's valence-band top lies 0.22 eV below r²SCAN's, and its conduction-band bottom 0.21 eV above r²SCAN's, whose gap is 1.14 eV with the supercell's settings. Unless it is said below, a deep level stays put while those edges move, so its depth changes by that edge's shift.", "The level (0/−1) is shallow: no deeper state of its hole was found by a search that began in PBEsol, and a hydrogen-like model with a calculated band mass of 0.63 free-electron masses binds it by roughly 0.014 eV. The level (−1/−2) is shallow: no deeper state of its hole was found by a search that began in PBEsol, and a hydrogen-like model with a calculated band mass of 0.63 free-electron masses binds it by roughly 0.058 eV. The level (−2/−3) is shallow: no deeper state of its hole was found by a search that began in PBEsol, and a hydrogen-like model with a calculated band mass of 0.63 free-electron masses binds it by roughly 0.13 eV.", "At a charge of −3, its 4 nearest O (at first 2.25 Å away) move about 0.3 Å outwards.", "These energies put the crystal 10 meV per atom above its competing phases of other formulas, which is within the functional's error, so it is taken as level with them, which narrows the chemical potentials' range or fixes them.", "At a charge of 0 at least one starting structure didn't settle, or rearranged the whole cell, and is left out. At a charge of −1 or above, the vacancy's holes can bond the anions around it in many ways. So further starting structures brought those anions together, or moved one towards the empty site. The most promising new structures, if any, were also relaxed in r²SCAN, and count where it finds them clearly lower. A still lower one isn't ruled out.", "With the Fermi level at the valence-band top, the formation energy is 12.39 eV at a charge of +1. By these runs that charge is never stable, and in a larger cell the defect may not keep it."], "on_the_method": {"known_error": "This sort of defect wasn't checked systematically, but donors' levels deeper than 0.1 eV were 0.4 eV from measured ones on average, and anion vacancies' 0.6 eV; formation energies were 0.5 eV off for Schottky and Frenkel pairs, nearly all in halides, and a like calculation of neutral oxygen vacancies was 0.8 eV off."}}, "run_times": {"this_property": ["Our DFT code, r²SCAN single point (8 atoms, 64 k-points): 22 s on 4 vCPUs (Intel Xeon).", "Our DFT code, HSE06 single point with band energies (8 atoms, 147 k-points, bands at 1 k-point): 1.8 min on 16 vCPUs (Intel Xeon).", "Our DFT code, r²SCAN single point with band energies (8 atoms, 128 k-points, bands at 4 k-points): 14 s on 4 vCPUs (Intel Xeon).", "Our DFT code, r²SCAN DFPT Γ-point phonons, permittivity and Born charges with their ground state (8 atoms, 144 k-points, 486-point k-mesh for the density and further k-points of its own for the field's response): 90 s on 16 vCPUs (Intel Xeon).", "pydefect, finite-size charge corrections, 18 runs: 1 to 3 s each on 4 vCPUs, summing to 31 s.", "Its runs, timed or not, include those on the perfect crystal, and any on an element, but not those behind its hull of competing phases."]}}